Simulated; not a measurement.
{"formula": "Y2Ag2Se3S", "space_group": "Cm", "property": "phonon spectrum", "method": {"name": "harmonic phonons by finite displacements in r²SCAN", "program": "The DFT code for the forces and phonopy 4.13 for the interpolation, with our own scripts for the force constants and sums", "known_error": "In our tests of r²SCAN on insulators without moments, the highest optical frequency at Γ, without any longitudinal shift, was typically 1.3% from the measured one (91 crystals) and the entropy at 298 K 1.2% (62), with nine in ten within about 6 and 4%, but one soft polar mode was 30% too low."}, "notes": ["The force constants are from frozen waves at 6 distinct wavevectors, on a superlattice that is at least 8 Å across.", "The LO–TO splitting is from Born charges and ε∞ found by perturbation theory with r²SCAN.", "The optical frequencies at Γ are without the shift of the longitudinal modes.", "On a superlattice under 10 Å across the displacements may be off by 5% or more, since it has few of the long waves on which they rest.", "The sums over the modes are given whether or not the crystal survives to each temperature, and leave out anharmonicity and thermal expansion.", "An instability between the calculated wavevectors could be missed, as could a weak one to a uniform strain.", "The Debye temperature is that of a Debye spectrum with the same mean frequency, and can lie far from the usual one, which rests on the sound waves.", "The dispersion's lines are in the reciprocal axes of the conventional cell, and run from Γ up to the wave that doubles the primitive cell. A point with * is interpolated, which is least sure for the lowest branches, and can make a real mode imaginary. At ζ = 0 the longitudinal modes have their shift for that direction. On a superlattice under 10 Å across, a low mode with * can be off by half or more, as one was in our test of HfVGe.", "Wavevectors q are in the reciprocal axes of the conventional cell.", "The remaining notes are on the crystal's structure and ground state.", "r²SCAN puts Cu's and Ag's filled d levels too high, so such a compound's gap is typically 0.6 to 1.1 eV too narrow, and can close."], "structure": {"cell": {"a": 9.388, "b": 9.634, "c": 4.229, "beta": 90.67}, "sites": [["Ag", "4b", 0, 0.249, 0], ["Y", "2a", 0.2373, 0, 0.7561], ["Y", "2a", 0.7524, 0, 0.2], ["Se", "2a", 0.4467, 0, 0.2575], ["Se", "4b", 0.248, 0.2977, 0.7051], ["S", "2a", 0.0462, 0, 0.2429]], "relaxed_in": "r²SCAN", "starting_structure": "a calculated one from the Open Quantum Materials Database"}, "values": {"has_imaginary_modes": false, "highest_frequency_cm-1": 300, "optical_frequencies_at_gamma_cm-1": [36, 61, 63, 70, 78, 81, 85, 112, 140, 141, 146, 150, 154, 167, 168, 171, 178, 189, 208, 218, 267], "highest_longitudinal_frequency_at_gamma_cm-1": 300, "frequencies_at_zone_boundary_cm-1": {"q = (0, 0, 1/2)": [34, 47, 49, 60, 72, 73, 90, 96, 105, 111, 134, 136, 142, 147, 151, 158, 163, 168, 175, 179, 196, 204, 241, 261], "q = (1, 0, 1/2)": [36, 38, 46, 48, 71, 79, 81, 86, 110, 115, 125, 131, 138, 139, 149, 162, 166, 168, 173, 181, 191, 204, 237, 259], "q = (1/2, 1/2, 0)": [37, 38, 47, 48, 61, 63, 82, 86, 102, 106, 109, 118, 138, 141, 148, 151, 159, 162, 177, 194, 211, 217, 222, 289], "q = (1/2, 1/2, 1/2)": [37, 38, 57, 60, 69, 72, 84, 85, 88, 93, 133, 135, 144, 148, 155, 160, 168, 178, 180, 183, 186, 205, 237, 259], "q = (1, 0, 0)": [45, 46, 50, 50, 50, 53, 62, 64, 97, 102, 130, 130, 146, 147, 152, 160, 164, 168, 177, 186, 191, 219, 220, 273]}, "dispersion_cm-1": {"(ζ, 0, 0)": {"ζ = 0": [0, 0, 0, 36, 61, 64, 69, 78, 81, 85, 112, 141, 142, 150, 154, 162, 168, 168, 173, 178, 208, 211, 218, 300], "ζ = 1/4*": [19, 20, 36, 37, 63, 64, 75, 77, 79, 90, 116, 140, 142, 151, 152, 159, 164, 166, 175, 180, 209, 212, 219, 300], "ζ = 1/2*": [33, 34, 41, 49, 61, 63, 70, 83, 88, 106, 122, 124, 145, 148, 151, 155, 163, 165, 179, 180, 209, 213, 219, 294], "ζ = 3/4*": [42, 43, 45, 50, 56, 56, 65, 80, 96, 99, 126, 129, 146, 148, 151, 158, 163, 165, 178, 182, 200, 218, 219, 281], "ζ = 1": [45, 46, 50, 50, 50, 53, 62, 64, 97, 102, 130, 130, 146, 147, 152, 160, 164, 168, 177, 186, 191, 219, 220, 273]}, "(0, ζ, 0)": {"ζ = 0": [0, 0, 0, 36, 62, 63, 69, 78, 81, 85, 112, 140, 143, 146, 154, 161, 167, 170, 171, 189, 208, 218, 237, 267], "ζ = 1/4*": [16, 18, 34, 37, 62, 64, 69, 75, 84, 87, 116, 135, 140, 147, 155, 156, 159, 167, 176, 192, 208, 218, 236, 268], "ζ = 1/2*": [30, 33, 39, 50, 60, 62, 66, 83, 91, 98, 111, 124, 142, 148, 150, 155, 159, 168, 176, 192, 206, 218, 230, 270], "ζ = 3/4*": [40, 43, 44, 52, 54, 55, 66, 76, 94, 100, 121, 128, 146, 147, 152, 155, 161, 168, 176, 188, 200, 219, 223, 272], "ζ = 1": [45, 46, 50, 50, 50, 53, 62, 64, 97, 102, 130, 130, 146, 147, 152, 160, 164, 168, 177, 186, 191, 219, 220, 273]}, "(0, 0, ζ)": {"ζ = 0": [0, 0, 0, 36, 61, 63, 70, 78, 81, 85, 112, 141, 142, 150, 150, 166, 168, 170, 178, 185, 195, 208, 255, 270], "ζ = 1/8*": [19, 20, 36, 38, 61, 63, 73, 82, 83, 94, 115, 139, 142, 149, 150, 165, 167, 169, 177, 182, 196, 207, 254, 269], "ζ = 1/4*": [35, 35, 37, 55, 63, 64, 83, 85, 98, 116, 122, 132, 139, 147, 150, 162, 165, 168, 175, 179, 197, 206, 249, 266], "ζ = 3/8*": [34, 45, 46, 59, 69, 69, 87, 89, 118, 119, 124, 131, 137, 149, 150, 160, 163, 167, 175, 178, 197, 205, 244, 263], "ζ = 1/2": [34, 47, 49, 60, 72, 73, 90, 96, 105, 111, 134, 136, 142, 147, 151, 158, 163, 168, 175, 179, 196, 204, 241, 261]}}, "density_of_states": {"bin_width_cm-1": 20, "percent_of_modes": [0, 7, 10, 11, 10, 6, 8, 15, 13, 7, 5, 3, 2, 3, 1]}, "mean_frequency_cm-1": 130, "mean_frequency_by_element_cm-1": {"Ag": 72, "Y": 132, "Se": 139, "S": 218}, "debye_temperature_of_the_mean_frequency_K": 250, "widest_gap_cm-1": 0, "zero_point_energy_meV_per_atom": 24.2, "vibrational_free_energy_meV_per_atom": {"50 K": 23, "100 K": 17, "200 K": -8, "298 K": -45, "600 K": -202, "1000 K": -470}, "vibrational_entropy_J_per_K_mol_atoms": {"50 K": 6.6, "100 K": 16.7, "200 K": 31.2, "298 K": 40.6, "600 K": 57.7, "1000 K": 70.3}, "isochoric_heat_capacity_J_per_K_mol_atoms": {"50 K": 10.5, "100 K": 18.4, "200 K": 22.9, "298 K": 24.0, "600 K": 24.7, "1000 K": 24.9}, "isochoric_specific_heat_at_298_K_J_per_g_K": 0.289, "mean_on_site_force_constant_N_per_m": {"Ag": 43, "Y": 104, "Se": 100, "S": 95}, "rms_displacement_along_one_axis_at_298_K_Å": {"Ag": 0.154, "Y": 0.098, "Se": 0.101, "S": 0.102}, "rms_displacement_along_one_axis_at_0_K_Å": {"Ag": 0.052, "Y": 0.042, "Se": 0.043, "S": 0.053}, "rms_displacement_by_axis_at_298_K_Å": {"Ag": {"a": 0.132, "b": 0.135, "c": 0.188}, "Y": {"a": 0.1, "b": 0.097, "c": 0.096}, "Se": {"a": 0.107, "b": 0.096, "c": 0.101}, "S": {"a": 0.088, "b": 0.115, "c": 0.102}}}, "ground_state": {"method": "r²SCAN", "program": "dft", "energy_above_hull_meV_per_atom": 11, "magnetic_order": "none"}, "notes_on_the_results": {"notes": ["The zone's boundary is listed only where a wave doubles the cell. The softest mode there has 93% of its kinetic energy on Ag, and moves the atoms mostly along c. Ag moves furthest.", "The spectrum has no gap wider than 6 cm⁻¹."]}, "run_times": {"this_property": ["r²SCAN single point, 29 runs (8 atoms, 128 k-points): 24 to 30 s each on 4 vCPUs (AMD EPYC), summing to 13 min.", "r²SCAN single point, 92 runs (16 atoms): from 13 s to 23 s (both of those: 64 k-points) on 16 vCPUs (AMD EPYC), summing to 24 min.", "r²SCAN DFPT permittivity and Born charges with their ground state (8 atoms, 135 k-points, further k-points of its own for the field's response): 36 s on 16 vCPUs (AMD EPYC).", "phonopy, phonon spectrum and thermal properties from given force constants (8 atoms): 2 s on 4 vCPUs (AMD EPYC).", "phonopy, phonon density of states from given force constants (8 atoms): 1 s on 4 vCPUs (AMD EPYC).", "phonopy, phonon dispersion from given force constants (8 atoms): 1 s on 4 vCPUs (AMD EPYC).", "Together these used 7.5 vCPU-hours."]}}